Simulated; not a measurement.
{"formula": "Hg7InS6Cl5", "space_group": "P-1", "property": "relaxed structure and ground state", "method": {"name": "optB88-vdW", "program": "VASP 6.6.1", "in_general": "The crystal is relaxed with density functional theory in VASP, a plane-wave PAW code, using optB88-vdW, a nonlocal van der Waals functional, with spin. DFT starts from a learned potential's guess (PET-MAD or PET-OMat) where that lies near the starting structure, and from the starting structure too where the guess goes far. A few collinear magnetic orders are tried wherever a moment survives, and the relaxation keeps the starting symmetry unless such an order lowers it. All this is at 0 K, for perfectly ordered crystals, without zero-point energy, spin–orbit coupling or a Hubbard U. VASP gives the energies, forces and stresses, and our own optimiser moves the atoms and the cell, with the stress corrected for the finite cutoff."}, "structure": {"cell": {"a": 7.523, "b": 10.53, "c": 13.915, "alpha": 109.09, "beta": 105.38, "gamma": 93.31}, "sites": [["Hg", "1a", 0, 0, 0], ["Hg", "1h", 0.5, 0.5, 0.5], ["Hg", "2i", 0.0247, 0.3888, 0.6608], ["Hg", "2i", 0.2156, 0.3661, 0.942], ["Hg", "2i", 0.283, 0.1184, 0.5612], ["Hg", "2i", 0.3111, 0.7111, 0.939], ["Hg", "2i", 0.372, 0.9585, 0.2298], ["Hg", "2i", 0.3764, 0.4585, 0.2294], ["In", "2i", 0.117, 0.8618, 0.6782], ["S", "2i", 0.0425, 0.4995, 0.8506], ["S", "2i", 0.1318, 0.2878, 0.506], ["S", "2i", 0.1303, 0.8321, 0.0659], ["S", "2i", 0.3629, 0.6256, 0.3923], ["S", "2i", 0.3673, 0.2675, 0.0718], ["S", "2i", 0.393, 0.9268, 0.6016], ["Cl", "2i", 0.0254, 0.9211, 0.3264], ["Cl", "2i", 0.138, 0.207, 0.2489], ["Cl", "2i", 0.2566, 0.6426, 0.6665], ["Cl", "2i", 0.3237, 0.9732, 0.8683], ["Cl", "2i", 0.4861, 0.3204, 0.8308]], "relaxed_in": "optB88-vdW", "starting_structure": "a measured one from the Crystallography Open Database", "before_relaxation": {"space_group": "P-1", "cell": {"a": 7.374, "b": 10.452, "c": 13.752, "alpha": 109.41, "beta": 105.26, "gamma": 93.75}, "sites": [["Hg", "1a", 0, 0, 0], ["Hg", "1h", 0.5, 0.5, 0.5], ["Hg", "2i", 0.0148, 0.3855, 0.6596], ["Hg", "2i", 0.2109, 0.3607, 0.9411], ["Hg", "2i", 0.2867, 0.1203, 0.5649], ["Hg", "2i", 0.3077, 0.7033, 0.9374], ["Hg", "2i", 0.3717, 0.9579, 0.2282], ["Hg", "2i", 0.3756, 0.4559, 0.2281], ["In", "2i", 0.1152, 0.8596, 0.675], ["S", "2i", 0.0421, 0.4943, 0.851], ["S", "2i", 0.1317, 0.2855, 0.5098], ["S", "2i", 0.1322, 0.8337, 0.0635], ["S", "2i", 0.3645, 0.6214, 0.3912], ["S", "2i", 0.3704, 0.2683, 0.071], ["S", "2i", 0.3945, 0.9292, 0.6024], ["Cl", "2i", 0.0248, 0.9227, 0.3256], ["Cl", "2i", 0.1414, 0.2077, 0.2518], ["Cl", "2i", 0.2512, 0.6418, 0.6649], ["Cl", "2i", 0.3202, 0.9719, 0.8652], ["Cl", "2i", 0.4873, 0.3219, 0.8307]]}}, "values": {"volume_Å3_per_atom": 26.1, "density_g_per_cm3": 6.32, "formation_energy_eV_per_atom": -0.523, "band_gap_eV": 1.37, "least_direct_gap_eV": 1.39, "magnetic_order": "none"}, "measured": ["Measured at an unlisted temperature: a = 7.374 Å, b = 10.452 Å, c = 13.752 Å, α = 109.41°, β = 105.26° and γ = 93.75° (Liu et al., Inorganic Chemistry, 2012; COD 4328966). The relaxed volume is 4.3% larger. In the measured cell, the relaxed fractional coordinates put every atom within 0.08 Å of its measured place."], "notes_on_the_results": {"notes": ["Relaxed Hg₇InS₆Cl₅: space group P-1, 38 atoms in the primitive cell, 26.10 Å³ per atom, 6.32 g/cm³", "Neighbours: Hg1 and Hg2 have 2 S at 2.39 Å (180° apart) [2 more S at 3.49 to 3.52 Å]. Hg3 has 3 S (1 at 2.44, 1 at 2.48 and 1 at 2.79 Å, the nearest two 158° apart) and 1 Cl at 3.07 Å [HgS₃Cl, with angles of 80 to 158°; 1 more Cl at 3.33 Å]. Hg4 has 3 S (1 at 2.41, 1 at 2.43 and 1 at 3.20 Å, the nearest two 166° apart) and 1 Cl at 2.84 Å [HgS₃Cl, with angles of 79 to 166°]. Hg5 has 2 S at 2.39 and 2.40 Å (172° apart) and 2 Cl at 3.20 and 3.24 Å [HgS₂Cl₂, all to one side, with angles of 82 to 172°; 1 more Cl at 3.51 Å]. Hg6 has 3 S (1 at 2.47, 1 at 2.57 and 1 at 2.63 Å) and 2 Cl at 3.22 and 3.30 Å [1 more Cl at 3.52 Å]. Hg7 has 2 S at 2.41 Å (176° apart) and 4 Cl at 3.11 to 3.29 Å. Hg8 has 3 S (1 at 2.40, 1 at 2.43 and 1 at 3.16 Å, the nearest two 172° apart) and 3 Cl (1 at 2.94, 1 at 3.18 and 1 at 3.24 Å). In has 4 Cl at 2.52 to 2.59 Å and 2 S at 2.65 and 2.72 Å [InCl₄S₂ octahedron, angles 82 to 99°]. S1 has 4 Hg (3 at 2.41 to 2.63 and 1 at 3.16 Å). S2 and S6 have 2 Hg at 2.39 to 2.44 Å and 1 In at 2.65 to 2.72 Å. S3 has 4 Hg (3 at 2.39 to 2.57 and 1 at 3.20 Å). S4 has 3 Hg (1 at 2.39, 1 at 2.40 and 1 at 2.79 Å, the nearest two 94° apart). S5 has 3 Hg (2 at 2.43 and 1 at 2.47 Å). Cl1 has 1 In at 2.59 Å and 4 Hg at 3.20 to 3.33 Å. Cl2 has 1 In at 2.57 Å and 3 Hg (1 at 3.22, 1 at 3.24 and 1 at 3.27 Å). Cl3 and Cl4 have 1 In at 2.52 to 2.56 Å and 2 Hg at 3.07 to 3.22 Å. Cl5 has 4 Hg at 2.84 to 3.30 Å. The shortest Hg–Hg distance is 3.50 Å and Hg–In 3.87 Å.", "Formation energy: −0.523 eV per atom, from β-Hg (space group I4/mmm; optB88-vdW puts this form 26 meV per atom lower than α-Hg), tetragonal In (space group I4/mmm), orthorhombic S₈ (space group Fddd) and Cl₂ molecules.", "Magnetism: no moments survive from a start with parallel spins.", "Band gap (optB88-vdW): 1.37 eV, indirect, from the zone-boundary point k = (0, 0.5, −0.5) to Γ. The least direct gap is 1.39 eV, at Γ. Here k is in the reciprocal axes of the conventional cell."]}, "run_times": {"this_calculation": ["The learned potential PET-MAD, first guess at the structure, which DFT may not use (38 atoms): 15 s on 4 vCPUs (AMD EPYC).", "VASP, optB88-vdW single point (38 atoms, 6 k-points, spin-polarised, light settings): 5.2 min on 32 vCPUs (AMD EPYC).", "The learned potential PET-OMat, finite-difference Hessian to precondition DFT's relaxation, 2 runs (38 atoms): 18 to 19 s each on 4 vCPUs (AMD EPYC).", "VASP, optB88-vdW relaxation, 2 runs (38 atoms): 17 min (6 k-points, 5 steps) and 27 min (24 k-points, 3 steps) on 32 vCPUs (AMD EPYC).", "VASP, optB88-vdW single point with band energies (38 atoms, 12 k-points, bands at 103 k-points): 78 min on 32 vCPUs (Intel Xeon).", "Together these used 68 vCPU-hours."]}}